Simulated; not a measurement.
{"formula": "IrAl", "space_group": "Pm-3m", "property": "relaxed structure and ground state", "method": {"name": "SCAN", "program": "VASP 6.6.1", "in_general": "The crystal is relaxed with density functional theory in VASP, a plane-wave PAW code, using SCAN, a meta-GGA functional, with spin. DFT starts from a learned potential's guess (PET-MAD or PET-OMat) where that lies near the starting structure, and from the starting structure too where the guess goes far. A few collinear magnetic orders are tried wherever a moment survives, and the relaxation keeps the starting symmetry unless such an order lowers it. All this is at 0 K, for perfectly ordered crystals, without zero-point energy, spin–orbit coupling, a Hubbard U or long-range dispersion forces. VASP gives the energies, forces and stresses, and our own optimiser moves the atoms and the cell, with the stress corrected for the finite cutoff."}, "values": {"volume_Å3_per_atom": 13.09, "density_g_per_cm3": 13.91, "formation_energy_eV_per_atom": -1.213, "band_gap_eV": 0.0, "magnetic_order": "none"}, "structure": {"cell": {"a": 2.969}, "sites": [["Ir", "1a", 0, 0, 0], ["Al", "1b", 0.5, 0.5, 0.5]], "relaxed_in": "SCAN", "starting_structure": "a calculated one from the Open Quantum Materials Database", "before_relaxation": {"space_group": "Pm-3m", "cell": {"a": 2.998}, "sites": [["Ir", "1a", 0, 0, 0], ["Al", "1b", 0.5, 0.5, 0.5]]}}, "notes_on_the_results": {"notes": ["Relaxed IrAl: space group Pm-3m, 2 atoms in the primitive cell, 13.09 Å³ per atom, 13.91 g/cm³", "Neighbours: Ir has 8 Al at 2.57 Å and 6 Ir at 2.97 Å. Al has 8 Ir at 2.57 Å and 6 Al at 2.97 Å.", "Formation energy: −1.213 eV per atom, from fcc Ir (space group Fm-3m) and fcc Al (space group Fm-3m).", "Magnetism: no moments. No lower state came from starting with parallel spins.", "Band gap (SCAN): none, so it is a metal. Its electrons could fill whole bands, but these overlap the next by at least 1.81 eV. The density of states at the Fermi level, averaged over about 0.1 eV, is 0.17 per eV per atom."]}, "run_times": {"this_calculation": ["The learned potential PET-MAD, first guess at the structure, which DFT may not use (2 atoms): 12 s on 4 vCPUs (AMD EPYC).", "VASP, SCAN single point, 3 runs (2 atoms, light settings): from 20 s (256 k-points, spin-polarised) to 61 s (1,458 k-points, spin-polarised) on 4 vCPUs, summing to 2.0 min.", "The learned potential PET-OMat, finite-difference Hessian to precondition DFT's relaxation, 2 runs (2 atoms): 12 to 14 s each on 4 vCPUs (AMD EPYC).", "VASP, SCAN relaxation, 2 runs (2 atoms, 3 steps): 59 s (13×13×13 k-mesh) and 2.5 min (4,394 k-points) on 4 vCPUs.", "VASP, SCAN single point with band energies (2 atoms, 13×13×13 k-mesh, bands at 146 k-points): 45 s on 4 vCPUs (AMD EPYC).", "Together these used 28 vCPU-minutes."]}}